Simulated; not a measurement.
{"series": "Responses to fields and strains: Wurtzites with 4 Zn on cation sites and 4 Hf on cation sites, in a cell of 48 formula units, stress-free", "what_changes": "the host", "about": "These values are gathered from the members' own records, and the series may have further members that aren't given here. A pair of members is compared in the methods that have both. The methods disagree on it if two put it in opposite orders, each by more than any stated margin, and it's otherwise too close to tell if one is within that margin. Signs are counted likewise. A percentage is null where the mean size is within the margin. Agreement between methods doesn't show that they're right.", "quantities": [{"quantity": "the wurtzite phase's static permittivity along c", "methods_and_checks": [{"for": ["AlN", "Al0.75Sc0.25N", "Al0.67Sc0.33N"], "about": "DFT, for one domain at 0 K, from structures that the learned potential PET-MAD proposed. Each functional has its own relaxations. Against measurements, the static permittivity of stress-free cells in r²SCAN+rVV10 had errors of −35 to +15% (9 values) in AlN and its alloys."}, {"for": ["GaN"], "about": "DFT, for one domain at 0 K, from structures that the learned potential PET-MAD proposed. Each functional has its own relaxations. Against measurements, the static permittivity of stress-free cells in r²SCAN+rVV10 had errors of +0 to +1% (2 values) in GaN."}], "members": [{"member": "AlN", "r²SCAN+rVV10": 11.33, "r²SCAN": 11.41, "PBEsol": 12.2, "LDA": 11.85, "HSE06": 11.34}, {"member": "GaN", "r²SCAN+rVV10": 12.41, "r²SCAN": 12.5, "PBEsol": 13.17, "LDA": 12.65, "HSE06": 12.37}, {"member": "Al0.75Sc0.25N", "r²SCAN+rVV10": 13.87, "r²SCAN": 13.85, "PBEsol": 15.02, "LDA": 14.85, "HSE06": 13.77}, {"member": "Al0.67Sc0.33N", "r²SCAN+rVV10": 15.92, "r²SCAN": 15.72, "PBEsol": 18.02, "LDA": 19.23, "HSE06": 15.7}], "agreement": {"margin": 0.05, "all methods": {"on_each_member's_sign": {"agree": 4, "disagree": 0}, "on_each_pair's_order": {"agree": 6, "disagree": 0}}, "r²SCAN against r²SCAN+rVV10": {"on_each_member's_sign": {"agree": 4, "disagree": 0}, "on_each_pair's_order": {"agree": 6, "disagree": 0}, "mean_difference": -0.0125, "mean_absolute_difference_as_percent_of_the_mean_size": 0.7, "mean_absolute_difference_in_changes_between_members_as_percent_of_their_mean_size": 6.4}, "PBEsol against r²SCAN+rVV10": {"on_each_member's_sign": {"agree": 4, "disagree": 0}, "on_each_pair's_order": {"agree": 6, "disagree": 0}, "mean_difference": 1.22, "mean_absolute_difference_as_percent_of_the_mean_size": 9.1, "mean_absolute_difference_in_changes_between_members_as_percent_of_their_mean_size": 28.2}, "LDA against r²SCAN+rVV10": {"on_each_member's_sign": {"agree": 4, "disagree": 0}, "on_each_pair's_order": {"agree": 6, "disagree": 0}, "mean_difference": 1.26, "mean_absolute_difference_as_percent_of_the_mean_size": 9.4, "mean_absolute_difference_in_changes_between_members_as_percent_of_their_mean_size": 63.5}, "HSE06 against r²SCAN+rVV10": {"on_each_member's_sign": {"agree": 4, "disagree": 0}, "on_each_pair's_order": {"agree": 6, "disagree": 0}, "mean_difference": -0.0875, "mean_absolute_difference_as_percent_of_the_mean_size": 0.7, "mean_absolute_difference_in_changes_between_members_as_percent_of_their_mean_size": 4.9}}}, {"quantity": "the wurtzite phase's e33, in C/m²", "methods_and_checks": [{"for": ["AlN", "Al0.75Sc0.25N", "Al0.67Sc0.33N"], "about": "DFT, for one domain at 0 K, from structures that the learned potential PET-MAD proposed. Each functional has its own relaxations. Against measurements, the constants e of stress-free cells in r²SCAN+rVV10 had errors of −13 to +24% (14 values) in AlN and its alloys."}, {"for": ["GaN"], "about": "DFT, for one domain at 0 K, from structures that the learned potential PET-MAD proposed. Each functional has its own relaxations. This quantity wasn't checked against measurements in GaN."}], "members": [{"member": "AlN", "r²SCAN+rVV10": 1.76, "r²SCAN": 1.69, "PBEsol": 1.85, "LDA": 1.93, "HSE06": 1.76}, {"member": "GaN", "r²SCAN+rVV10": 1.19, "r²SCAN": 1.11, "PBEsol": 1.15, "LDA": 1.22, "HSE06": 1.19}, {"member": "Al0.75Sc0.25N", "r²SCAN+rVV10": 2.57, "r²SCAN": 2.46, "PBEsol": 2.77, "LDA": 2.94, "HSE06": 2.59}, {"member": "Al0.67Sc0.33N", "r²SCAN+rVV10": 3.17, "r²SCAN": 3.01, "PBEsol": 3.64, "LDA": 4.24, "HSE06": 3.17}], "agreement": {"margin": 0.015, "all methods": {"on_each_member's_sign": {"agree": 4, "disagree": 0}, "on_each_pair's_order": {"agree": 6, "disagree": 0}}, "r²SCAN against r²SCAN+rVV10": {"on_each_member's_sign": {"agree": 4, "disagree": 0}, "on_each_pair's_order": {"agree": 6, "disagree": 0}, "mean_difference": -0.105, "mean_absolute_difference_as_percent_of_the_mean_size": 4.8, "mean_absolute_difference_in_changes_between_members_as_percent_of_their_mean_size": 4.4}, "PBEsol against r²SCAN+rVV10": {"on_each_member's_sign": {"agree": 4, "disagree": 0}, "on_each_pair's_order": {"agree": 6, "disagree": 0}, "mean_difference": 0.18, "mean_absolute_difference_as_percent_of_the_mean_size": 9.2, "mean_absolute_difference_in_changes_between_members_as_percent_of_their_mean_size": 24.3}, "LDA against r²SCAN+rVV10": {"on_each_member's_sign": {"agree": 4, "disagree": 0}, "on_each_pair's_order": {"agree": 6, "disagree": 0}, "mean_difference": 0.41, "mean_absolute_difference_as_percent_of_the_mean_size": 18.9, "mean_absolute_difference_in_changes_between_members_as_percent_of_their_mean_size": 49.2}, "HSE06 against r²SCAN+rVV10": {"on_each_member's_sign": {"agree": 4, "disagree": 0}, "on_each_pair's_order": {"agree": 6, "disagree": 0}, "mean_difference": 0.005, "mean_absolute_difference_as_percent_of_the_mean_size": 0.2, "mean_absolute_difference_in_changes_between_members_as_percent_of_their_mean_size": 0.9}}}, {"quantity": "the wurtzite phase's d33 with its plane clamped, in pm/V", "methods_and_checks": [{"for": ["AlN", "Al0.75Sc0.25N", "Al0.67Sc0.33N"], "about": "DFT, for one domain at 0 K, from structures that the learned potential PET-MAD proposed. Each functional has its own relaxations. Against measurements, the constants d of stress-free cells in r²SCAN+rVV10 had errors of −22 to +28% (9 values) in AlN and its alloys."}, {"for": ["GaN"], "about": "DFT, for one domain at 0 K, from structures that the learned potential PET-MAD proposed. Each functional has its own relaxations. This quantity wasn't checked against measurements in GaN."}], "members": [{"member": "AlN", "r²SCAN+rVV10": 5.43, "r²SCAN": 5.24, "PBEsol": 6.24, "LDA": 6.2, "HSE06": 5.53}, {"member": "GaN", "r²SCAN+rVV10": 3.55, "r²SCAN": 3.34, "PBEsol": 3.63, "LDA": 3.6, "HSE06": 3.57}, {"member": "Al0.75Sc0.25N", "r²SCAN+rVV10": 12.41, "r²SCAN": 11.71, "PBEsol": 15.17, "LDA": 15.8, "HSE06": 12.7}, {"member": "Al0.67Sc0.33N", "note": "Its own record lists a doubt. The wurtzite phase's softest strain has a modulus of 62 GPa in r²SCAN+rVV10, 66 GPa in r²SCAN, 36 GPa in PBEsol, 18 GPa in LDA and 63 GPa in HSE06, so the constants d that involve it are uncertain.", "r²SCAN+rVV10": 19.53, "r²SCAN": 17.85, "PBEsol": 27.89, "LDA": 36.42, "HSE06": 19.68}], "agreement": {"margin": 0.05, "all methods": {"on_each_member's_sign": {"agree": 4, "disagree": 0}, "on_each_pair's_order": {"agree": 6, "disagree": 0}}, "r²SCAN against r²SCAN+rVV10": {"on_each_member's_sign": {"agree": 4, "disagree": 0}, "on_each_pair's_order": {"agree": 6, "disagree": 0}, "mean_difference": -0.695, "mean_absolute_difference_as_percent_of_the_mean_size": 6.8, "mean_absolute_difference_in_changes_between_members_as_percent_of_their_mean_size": 9.0}, "PBEsol against r²SCAN+rVV10": {"on_each_member's_sign": {"agree": 4, "disagree": 0}, "on_each_pair's_order": {"agree": 6, "disagree": 0}, "mean_difference": 3.0, "mean_absolute_difference_as_percent_of_the_mean_size": 29.3, "mean_absolute_difference_in_changes_between_members_as_percent_of_their_mean_size": 48.8}, "LDA against r²SCAN+rVV10": {"on_each_member's_sign": {"agree": 4, "disagree": 0}, "on_each_pair's_order": {"agree": 6, "disagree": 0}, "mean_difference": 5.28, "mean_absolute_difference_as_percent_of_the_mean_size": 51.6, "mean_absolute_difference_in_changes_between_members_as_percent_of_their_mean_size": 96.8}, "HSE06 against r²SCAN+rVV10": {"on_each_member's_sign": {"agree": 4, "disagree": 0}, "on_each_pair's_order": {"agree": 6, "disagree": 0}, "mean_difference": 0.14, "mean_absolute_difference_as_percent_of_the_mean_size": 1.4, "mean_absolute_difference_in_changes_between_members_as_percent_of_their_mean_size": 1.6}}}, {"quantity": "the wurtzite phase's thickness coupling kt², in %", "methods_and_checks": [{"for": ["AlN", "Al0.75Sc0.25N", "Al0.67Sc0.33N"], "about": "DFT, for one domain at 0 K, from structures that the learned potential PET-MAD proposed. Each functional has its own relaxations. Against measurements, the coupling of stress-free cells in r²SCAN+rVV10 had errors of −4 to +94% (7 values) in AlN and its alloys."}, {"for": ["GaN"], "about": "DFT, for one domain at 0 K, from structures that the learned potential PET-MAD proposed. Each functional has its own relaxations. This quantity wasn't checked against measurements in GaN."}], "members": [{"member": "AlN", "r²SCAN+rVV10": 8.7, "r²SCAN": 8.1, "PBEsol": 9.7, "LDA": 10.3, "HSE06": 8.8}, {"member": "GaN", "r²SCAN+rVV10": 3.7, "r²SCAN": 3.2, "PBEsol": 3.5, "LDA": 3.8, "HSE06": 3.7}, {"member": "Al0.75Sc0.25N", "r²SCAN+rVV10": 20.6, "r²SCAN": 19.0, "PBEsol": 24.0, "LDA": 26.1, "HSE06": 21.3}, {"member": "Al0.67Sc0.33N", "r²SCAN+rVV10": 30.5, "r²SCAN": 27.8, "PBEsol": 38.9, "LDA": 47.6, "HSE06": 31.0}], "agreement": {"margin": 0.15, "all methods": {"on_each_member's_sign": {"agree": 4, "disagree": 0}, "on_each_pair's_order": {"agree": 6, "disagree": 0}}, "r²SCAN against r²SCAN+rVV10": {"on_each_member's_sign": {"agree": 4, "disagree": 0}, "on_each_pair's_order": {"agree": 6, "disagree": 0}, "mean_difference": -1.35, "mean_absolute_difference_as_percent_of_the_mean_size": 8.5, "mean_absolute_difference_in_changes_between_members_as_percent_of_their_mean_size": 8.2}, "PBEsol against r²SCAN+rVV10": {"on_each_member's_sign": {"agree": 4, "disagree": 0}, "on_each_pair's_order": {"agree": 6, "disagree": 0}, "mean_difference": 3.15, "mean_absolute_difference_as_percent_of_the_mean_size": 20.5, "mean_absolute_difference_in_changes_between_members_as_percent_of_their_mean_size": 30.6}, "LDA against r²SCAN+rVV10": {"on_each_member's_sign": {"agree": 4, "disagree": 0}, "on_each_pair's_order": {"agree": 6, "disagree": 0}, "mean_difference": 6.08, "mean_absolute_difference_as_percent_of_the_mean_size": 38.3, "mean_absolute_difference_in_changes_between_members_as_percent_of_their_mean_size": 59.5}, "HSE06 against r²SCAN+rVV10": {"on_each_member's_sign": {"agree": 4, "disagree": 0}, "on_each_pair's_order": {"agree": 6, "disagree": 0}, "mean_difference": 0.325, "mean_absolute_difference_as_percent_of_the_mean_size": 2.0, "mean_absolute_difference_in_changes_between_members_as_percent_of_their_mean_size": 2.7}}}, {"quantity": "the wurtzite phase's C33, in GPa", "methods_and_checks": [{"for": ["AlN", "Al0.75Sc0.25N", "Al0.67Sc0.33N"], "about": "DFT, for one domain at 0 K, from structures that the learned potential PET-MAD proposed. Each functional has its own relaxations. Against measurements, the stiffness of stress-free cells in r²SCAN+rVV10 had errors of −16 to +14% (19 values) in AlN and its alloys."}, {"for": ["GaN"], "about": "DFT, for one domain at 0 K, from structures that the learned potential PET-MAD proposed. Each functional has its own relaxations. Against measurements, the stiffness of stress-free cells in r²SCAN+rVV10 had errors of −2 to +5% (5 values) in GaN."}], "members": [{"member": "AlN", "r²SCAN+rVV10": 323.0, "r²SCAN": 323.0, "PBEsol": 297.0, "LDA": 311.0, "HSE06": 318.0}, {"member": "GaN", "r²SCAN+rVV10": 336.0, "r²SCAN": 333.0, "PBEsol": 318.0, "LDA": 340.0, "HSE06": 332.0}, {"member": "Al0.75Sc0.25N", "r²SCAN+rVV10": 207.0, "r²SCAN": 210.0, "PBEsol": 183.0, "LDA": 186.0, "HSE06": 204.0}, {"member": "Al0.67Sc0.33N", "r²SCAN+rVV10": 163.0, "r²SCAN": 168.0, "PBEsol": 130.0, "LDA": 116.0, "HSE06": 161.0}], "agreement": {"margin": 1.5, "all methods": {"on_each_member's_sign": {"agree": 4, "disagree": 0}, "on_each_pair's_order": {"agree": 6, "disagree": 0}}, "r²SCAN against r²SCAN+rVV10": {"on_each_member's_sign": {"agree": 4, "disagree": 0}, "on_each_pair's_order": {"agree": 6, "disagree": 0}, "mean_difference": 1.25, "mean_absolute_difference_as_percent_of_the_mean_size": 1.1, "mean_absolute_difference_in_changes_between_members_as_percent_of_their_mean_size": 4.3}, "PBEsol against r²SCAN+rVV10": {"on_each_member's_sign": {"agree": 4, "disagree": 0}, "on_each_pair's_order": {"agree": 6, "disagree": 0}, "mean_difference": -25.2, "mean_absolute_difference_as_percent_of_the_mean_size": 9.8, "mean_absolute_difference_in_changes_between_members_as_percent_of_their_mean_size": 7.4}, "LDA against r²SCAN+rVV10": {"on_each_member's_sign": {"agree": 4, "disagree": 0}, "on_each_pair's_order": {"agree": 6, "disagree": 0}, "mean_difference": -19.0, "mean_absolute_difference_as_percent_of_the_mean_size": 8.2, "mean_absolute_difference_in_changes_between_members_as_percent_of_their_mean_size": 25.5}, "HSE06 against r²SCAN+rVV10": {"on_each_member's_sign": {"agree": 4, "disagree": 0}, "on_each_pair's_order": {"agree": 6, "disagree": 0}, "mean_difference": -3.5, "mean_absolute_difference_as_percent_of_the_mean_size": 1.4, "mean_absolute_difference_in_changes_between_members_as_percent_of_their_mean_size": 1.6}}}]}